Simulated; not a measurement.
{"formula": "C8H12I2Se", "space_group": "C2/c", "property": "electric field gradients and quadrupole couplings", "method": {"name": "r²SCAN+rVV10", "program": "dft", "known_error": "In our tests on 74 crystals, 83 quadrupole couplings of various elements lay typically 10% from the measured ones, and within 25% four times in five, though small ones can be far off."}, "notes": ["The gradients are for atoms at rest. Vzz is the tensor's principal value of largest size. A coupling is the size of eQVzz/h, for the isotope's tabulated quadrupole moment Q (Stone, IAEA, INDC(NDS)-0833, 2021). A site's number counts its element's sites in the structure's order.", "Spin–orbit coupling is left out, which can move the gradients at and beside I. In our tests it moved some heavy elements' by next to nothing, and Bi's in Bi₂Se₃ by over half.", "Our tests had no ²H. Where water or a CH₃, NH₃ or NH₄ group turns, a measured coupling is an average, and can be far smaller.", "The remaining notes are on the crystal's structure and ground state.", "In a crystal of molecules, the gap in r²SCAN+rVV10 was typically 35 to 45% narrower than by G₀W₀ in our tests."], "caution": "Some of these results are doubtful; see the notes after them.", "structure": {"cell": {"a": 13.304, "b": 10.221, "c": 7.795, "beta": 96.97}, "sites": [["C", "8f", 0.0173, 0.2252, 0.0196], ["C", "8f", 0.0741, 0.1536, 0.4206], ["C", "8f", 0.0829, 0.305, 0.1545], ["C", "8f", 0.1366, 0.2373, 0.3119], ["H", "8f", 0.0098, 0.2919, 0.5854], ["H", "8f", 0.0496, 0.0647, 0.3503], ["H", "8f", 0.0655, 0.1528, 0.9652], ["H", "8f", 0.1231, 0.1212, 0.5356], ["H", "8f", 0.1378, 0.361, 0.0913], ["H", "8f", 0.1816, 0.3088, 0.3914], ["Se", "4e", 0, 0.4423, 0.25], ["I", "8f", 0.2408, 0.3882, 0.7721]], "relaxed_in": "r²SCAN+rVV10", "starting_structure": "a measured one from the Crystallography Open Database"}, "values": {"sites": {"C1": {"Vzz_1e21_V_per_m2": -0.97, "asymmetry": 0.76}, "C2": {"Vzz_1e21_V_per_m2": 1.01, "asymmetry": 0.89}, "C3": {"Vzz_1e21_V_per_m2": 2.65, "asymmetry": 0.48}, "C4": {"Vzz_1e21_V_per_m2": 4.4, "asymmetry": 0.19}, "H1": {"Vzz_1e21_V_per_m2": 2.72, "asymmetry": 0.03, "isotope": "2H", "quadrupole_coupling_size_MHz": 0.188, "highest_NQR_line_MHz": 0.143}, "H2": {"Vzz_1e21_V_per_m2": 2.79, "asymmetry": 0.02, "isotope": "2H", "quadrupole_coupling_size_MHz": 0.193, "highest_NQR_line_MHz": 0.146}, "H3": {"Vzz_1e21_V_per_m2": 2.68, "asymmetry": 0.03, "isotope": "2H", "quadrupole_coupling_size_MHz": 0.185, "highest_NQR_line_MHz": 0.14}, "H4": {"Vzz_1e21_V_per_m2": 2.69, "asymmetry": 0.04, "isotope": "2H", "quadrupole_coupling_size_MHz": 0.186, "highest_NQR_line_MHz": 0.141}, "H5": {"Vzz_1e21_V_per_m2": 2.67, "asymmetry": 0.01, "isotope": "2H", "quadrupole_coupling_size_MHz": 0.185, "highest_NQR_line_MHz": 0.139}, "H6": {"Vzz_1e21_V_per_m2": 2.7, "asymmetry": 0.02, "isotope": "2H", "quadrupole_coupling_size_MHz": 0.186, "highest_NQR_line_MHz": 0.141}, "Se": {"Vzz_1e21_V_per_m2": -55.0, "asymmetry": 0.36}, "I": {"Vzz_1e21_V_per_m2": 93.3, "asymmetry": 0.03, "Vzz_axis": "towards a neighbouring C", "isotope": "127I", "quadrupole_coupling_size_MHz": 1551, "highest_NQR_line_MHz": 465}}}, "ground_state": {"method": "r²SCAN+rVV10", "program": "dft", "energy_above_hull_meV_per_atom": 106, "magnetic_order": "none"}, "notes_on_the_results": {"notes": ["Among the atoms of I, Vzz lies along 2 different directions.", "By Löwdin's projections, I's p orbital along the axis of Vzz holds 1.21 electrons, and the two across it 1.95 each on average. These counts move charge from anions to cations, so they compare only between sites with like neighbours, and to about 0.03 electron. In our tests such counts followed large changes of a gradient, but not always those of about 10%.", "Where the asymmetry is near 1, Vzz's sign and axis say little."]}, "run_times": {"this_property": ["r²SCAN+rVV10 single point with electric field gradients (46 atoms, 80 k-points): 20 s on 16 vCPUs (Intel Xeon).", "r²SCAN+rVV10 single point (46 atoms, 80 k-points): 20 s on 16 vCPUs (Intel Xeon).", "Together these used 11 vCPU-minutes."]}}